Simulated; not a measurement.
{"formula": "Y2Ni3Al5", "space_group": "Cmc2_1", "property": "electric field gradients and quadrupole couplings", "method": {"name": "r²SCAN", "program": "our DFT code", "known_error": "In our tests on 74 crystals, 83 quadrupole couplings of various elements lay typically 10% from the measured ones, and within 25% four times in five, though small ones can be far off."}, "notes": ["The gradients are for atoms at rest. Vzz is the tensor's principal value of largest size. A coupling is the size of eQVzz/h, for the isotope's tabulated quadrupole moment Q (Stone, IAEA, INDC(NDS)-0833, 2021). A site's number counts its element's sites in the structure's order."], "caution": "Some of these results are doubtful; see the notes after them.", "values": {"sites": {"Y1": {"Vzz_1e21_V_per_m2": 5.37, "asymmetry": 0.74}, "Y2": {"Vzz_1e21_V_per_m2": 6.17, "asymmetry": 0.48}, "Ni1": {"Vzz_1e21_V_per_m2": 4.54, "asymmetry": 0.51, "isotope": "61Ni", "quadrupole_coupling_size_MHz": 17.8, "highest_NQR_line_MHz": 9.26}, "Ni2": {"Vzz_1e21_V_per_m2": 1.66, "asymmetry": 0.45, "isotope": "61Ni", "quadrupole_coupling_size_MHz": 6.51, "highest_NQR_line_MHz": 3.36}, "Ni3": {"Vzz_1e21_V_per_m2": 2.96, "asymmetry": 0.0, "isotope": "61Ni", "quadrupole_coupling_size_MHz": 11.6, "highest_NQR_line_MHz": 5.8}, "Al1": {"Vzz_1e21_V_per_m2": 2.92, "asymmetry": 0.52, "Vzz_axis": "at 87° to its shortest bond (to Ni)", "isotope": "27Al", "quadrupole_coupling_size_MHz": 10.3, "highest_NQR_line_MHz": 2.96}, "Al2": {"Vzz_1e21_V_per_m2": -1.27, "asymmetry": 0.65, "Vzz_axis": "at 56° to its shortest bond (to Ni)", "isotope": "27Al", "quadrupole_coupling_size_MHz": 4.52, "highest_NQR_line_MHz": 1.27}, "Al3": {"Vzz_1e21_V_per_m2": 1.78, "asymmetry": 0.39, "Vzz_axis": "at 48° to its shortest bond (to Ni)", "isotope": "27Al", "quadrupole_coupling_size_MHz": 6.31, "highest_NQR_line_MHz": 1.84}, "Al4": {"Vzz_1e21_V_per_m2": -2.76, "asymmetry": 0.5, "Vzz_axis": "at 18° to its shortest bond (to Ni)", "isotope": "27Al", "quadrupole_coupling_size_MHz": 9.78, "highest_NQR_line_MHz": 2.81}, "Al5": {"Vzz_1e21_V_per_m2": 1.47, "asymmetry": 0.28, "Vzz_axis": "along c (towards a neighbouring Ni)", "isotope": "27Al", "quadrupole_coupling_size_MHz": 5.2, "highest_NQR_line_MHz": 1.54}}}, "structure": {"cell": {"a": 4.126, "b": 24.466, "c": 6.518}, "sites": [["Y", "4a", 0, 0.022, 0], ["Y", "4a", 0, 0.3252, 0.0523], ["Ni", "4a", 0, 0.1096, 0.7492], ["Ni", "4a", 0, 0.2719, 0.5653], ["Ni", "4a", 0, 0.4504, 0.7867], ["Al", "4a", 0, 0.098, 0.3681], ["Al", "4a", 0, 0.2076, 0.8643], ["Al", "4a", 0, 0.2131, 0.2608], ["Al", "4a", 0, 0.3709, 0.5284], ["Al", "4a", 0, 0.4439, 0.17]], "relaxed_in": "r²SCAN", "starting_structure": "a calculated one from the Alexandria database"}, "ground_state": {"method": "r²SCAN", "program": "our DFT code", "energy_above_hull_meV_per_atom": 101, "magnetic_order": "none"}, "notes_on_the_results": {"notes": ["By Löwdin's projections, Al1's p orbital along the axis of Vzz holds 0.66 electrons, and the two across it 0.84 each on average; Al3's p orbital along the axis of Vzz holds 0.72 electrons, and the two across it 0.81 each on average; Al4's p orbital along the axis of Vzz holds 0.85 electrons, and the two across it 0.69 each on average. These counts move charge from anions to cations, so they compare only between sites with like neighbours, and to about 0.03 electron. In our tests an imbalance of under 0.2 electron followed the gradient poorly.", "The gradient at Ni1, Ni2 and Ni3 is less sure than the known error says. In our repeats of gradients over 0.3 × 10²¹ V/m² that passed our other checks, our DFT code's and VASP's sizes differed by over a quarter at 17 of 48 sites of Ni and 12 of 44 of Ir, against 4% of all others.", "At Y1, Y2, Ni1, Ni2 and Ni3, a coarser mesh of k-points may change the gradient by up to a quarter, or by 0.04 × 10²¹ V/m² where it is small."]}, "run_times": {"this_property": ["Our DFT code, r²SCAN single point with electric field gradients, 2 runs (20 atoms): 50 s (336 k-points) and 69 s (640 k-points) on 16 vCPUs (Intel Xeon).", "Our DFT code, r²SCAN single point (20 atoms, 336 k-points): 60 s on 16 vCPUs (Intel Xeon).", "Together these used 48 vCPU-minutes."]}}